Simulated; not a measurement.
{"reaction": "Al(OSiMe3)3 → Al(OSiMe3)2 + OSiMe3", "what": "Loss of OSiMe3 from tris(trimethylsiloxo)aluminium as a radical, in the gas", "ligands": {"OSiMe3": "trimethylsiloxo"}, "about": "Each species is calculated as one uncharged molecule in vacuum, in its lowest form found, whatever its form in a real solid, liquid or vapour. Molecules are chosen to fill series, and some have never been made.", "series": ["Loss of OSiMe3 from M(OSiMe3)3 as a radical, in the gas", "Loss of X from AlX3 as a radical, in the gas", "Loss of OSiMe3 from Al(OSiMe3)Z2 as a radical, in the gas"], "method": {"program": "The DFT code, in Gaussian basis sets, with all electrons and scalar relativity (X2C).", "structures": "Shapes, conformers and spins were searched with the learned potential OrbMol-v2. The lowest few of each spin were then relaxed in PBE0-D3(BJ), which also gave the harmonic vibrations. That used x2c-TZVPPall on C and H, and the energies' basis on other atoms.", "energies": "Single points on those structures, each with a search for lower electronic states, in x2c-TZVPPall (quadruple zeta from K on) with added diffuse functions, and with no counterpoise correction. Open shells are unrestricted, and so is a singlet where that lowers it. Each species has the spin that is lowest in ωB97M-V, which is the main method. ωB97M(2) is a double hybrid.", "CCSD(T)": "On restricted Hartree–Fock orbitals, in x2c-TZVPPall, plus MP2's change on going to x2c-QZVPPall with added diffuse functions. Hf to Hg instead have cc-pwCVTZ-PP and cc-pwCVQZ-PP, with core potentials. The valence is correlated, with any shells just under it, and the rest is frozen. It isn't extrapolated to a complete basis.", "thermal_terms": "An ideal gas at 1 bar, of rigid rotors with PBE0-D3(BJ)'s unscaled harmonic vibrations. The entropy of modes under about 100 cm⁻¹ is damped by Grimme's formula. Only one conformer counts, so entropies and free energies of floppy molecules are rough. All the methods share these terms, and the spin–orbit shift.", "charges_and_bond_orders": "Intrinsic charges and spin populations come from the DFT code's own form of intrinsic atomic orbitals, and bond orders are Wiberg–Mayer indices in similar orbitals.", "spin_orbit_coupling": "Only degenerate radicals' first-order lowering is counted, from their PBE0 orbitals, or for a free atom from the DFT code's built-in PBE atom."}, "check_against_measurements": "This reaction counts as unchecked, as the check had too few cases like it. On 36 measured main-group bond enthalpies (nearly all to H, halogens or alkyls, and none of them to Ga or In), ωB97M-V is off by a mean of 10 kJ/mol (3.1%), and passes the marks that were set beforehand.", "check_of_the_search": "Of 139 random reactions that were searched again, with 2.5 times the effort and other random starts, 0 of 263 species and 2 of 32 saddles came out over 4 kJ/mol lower. The largest fall in a barrier was 41 kJ/mol (13%). The reaction enthalpies moved by a mean of 0.1 kJ/mol (0.04%). That leaves out 1 whose repeat hadn't ended.", "products_less_reactants": {"enthalpy_at_298_K_kJ_per_mol": {"ωB97M-V": 568.9, "PBE0-D3(BJ)": 536.6, "r²SCAN-D4": 534.5, "ωB97M(2)": 560.0, "CCSD(T)": 570.8}, "agreement": "The 5 values agree on its sign. They span 36 kJ/mol, or 6% of ωB97M-V's.", "its_parts_kJ_per_mol": {"ωB97M-V electronic energy": 579.0, "spin–orbit shift": -0.7, "PBE0-D3(BJ) zero-point energy": -10.3, "heating to 298 K": 1.0}, "PBE0-D3(BJ)_entropy_at_298_K_J_per_mol_K": 202, "ωB97M-V_Gibbs_energy_at_1_bar_kJ_per_mol": {"298 K": 509, "500 K": 465, "700 K": 421}, "D3(BJ)_dispersion's_part_of_PBE0's_value_kJ_per_mol": 15.6}, "the_broken_bond_in_PBE0-D3(BJ)": {"ligand": "OSiMe3", "distances_Å": {"Al–O": 1.676}, "bond_order": 0.79, "relaxed_force_constant_N_per_m": 443, "ligand's_intrinsic_charge_e": -0.49, "ligand's_Bader_charge_e": -0.84, "electronic_energy_to_part_the_unrelaxed_fragments_kJ_per_mol": 553, "their_relaxation_afterwards_kJ_per_mol": {"the rest": -2, "the ligand": -5}}, "ceilings_on_the_rate": {"method": "A rough ceiling, as no path was searched: the equilibrium constant, times the rate at which the two products would rejoin if every collision of hard spheres 5 Å across did so, and at most kT/h. A barrier to rejoining, a change of spin or the need to line up makes the real rate lower, perhaps by powers of ten. It's the forward rate alone, in the high-pressure limit, so a small molecule at a reactor's pressure can be far slower, and a surface far faster. The rates aren't checked against measurements, and an error of 10 kJ/mol changes one 8-fold at 300 °C. The methods share their entropies, whose error can be tenfold too, and isn't in the spread.", "200 °C": {"log10_of_the_rate_per_s": {"ωB97M-V": -42.3, "PBE0-D3(BJ)": -38.7, "r²SCAN-D4": -38.5, "ωB97M(2)": -41.3, "CCSD(T)": -42.5}, "spread_across_methods_in_powers_of_ten": 4.0, "in_ωB97M-V": {"set_by": "the products' parting", "ΔH_kJ_per_mol": 567, "log10_of_the_prefactor_of_exp(−ΔH/RT)_per_s": 20.4}}, "300 °C": {"log10_of_the_rate_per_s": {"ωB97M-V": -31.3, "PBE0-D3(BJ)": -28.3, "r²SCAN-D4": -28.1, "ωB97M(2)": -30.5, "CCSD(T)": -31.5}, "spread_across_methods_in_powers_of_ten": 3.3, "in_ωB97M-V": {"set_by": "the products' parting", "ΔH_kJ_per_mol": 566, "log10_of_the_prefactor_of_exp(−ΔH/RT)_per_s": 20.3}}, "400 °C": {"log10_of_the_rate_per_s": {"ωB97M-V": -23.5, "PBE0-D3(BJ)": -21.0, "r²SCAN-D4": -20.9, "ωB97M(2)": -22.9, "CCSD(T)": -23.7}, "spread_across_methods_in_powers_of_ten": 2.8, "in_ωB97M-V": {"set_by": "the products' parting", "ΔH_kJ_per_mol": 565, "log10_of_the_prefactor_of_exp(−ΔH/RT)_per_s": 20.3}}}, "species": [{"species": "Al(OSiMe3)3", "name": "tris(trimethylsiloxo)aluminium", "formula": "C9H27AlO3Si3", "spin": "singlet", "starts_relaxed": {"by the learned potential": 48, "by DFT, until clearly higher": 2}, "in_PBE0-D3(BJ)": {"bonds_to_the_centre": [{"ligand": "OSiMe3", "count": 3, "distances_Å": {"Al–O": 1.676}, "bond_order": 0.79, "relaxed_force_constant_N_per_m": 443, "ligand's_intrinsic_charge_e": -0.49}], "angles_degrees": {"O–Al–O": [120, 121]}, "centre's_charge_e": {"intrinsic": 1.47, "Bader": 2.54}, "dipole_moment_D": 1.07, "highest_filled_level_eV": -7.85, "orbital_gap_eV": 7.2, "zero_point_energy_kJ_per_mol": 912.3, "entropy_at_298_K_J_per_mol_K": 756, "strongest_harmonic_infrared_bands_[cm⁻¹,km/mol]": [[857, 366], [861, 298], [1074, 1166], [1130, 535], [1273, 273]], "atoms_Å": "Al 0.000 0.000 0.000; C 1.418 -3.058 1.812; Si 1.320 -1.321 2.501; C 0.691 -1.352 4.256; C 3.007 -0.520 2.423; O 0.268 -0.444 1.593; H 2.113 -3.676 2.386; H 1.762 -3.045 0.775; H 0.440 -3.546 1.836; H 0.615 -0.339 4.658; H -0.301 -1.806 4.305; H 1.358 -1.924 4.905; H 3.737 -1.072 3.021; H 3.375 -0.489 1.394; H 2.972 0.504 2.801; C 2.028 -0.025 -3.827; Si 1.983 -1.175 -2.355; C 1.231 -2.815 -2.841; C 3.708 -1.431 -1.687; O 1.060 -0.503 -1.189; H 1.024 0.139 -4.226; H 2.442 0.947 -3.550; H 2.645 -0.434 -4.631; H 0.214 -2.682 -3.220; H 1.816 -3.305 -3.623; H 1.184 -3.493 -1.985; H 4.365 -1.868 -2.443; H 4.149 -0.482 -1.370; H 3.700 -2.101 -0.824; C -2.402 0.247 -2.970; Si -2.026 1.607 -1.741; C -0.850 2.840 -2.510; C -3.599 2.452 -1.203; O -1.319 0.948 -0.413; H -1.485 -0.268 -3.269; H -2.870 0.645 -3.873; H -3.080 -0.494 -2.541; H 0.078 2.351 -2.816; H -0.598 3.635 -1.804; H -1.287 3.308 -3.396; H -3.388 3.237 -0.473; H -4.112 2.910 -2.052; H -4.284 1.739 -0.739"}}, {"species": "Al(OSiMe3)2", "name": "bis(trimethylsiloxo)aluminium", "formula": "C6H18AlO2Si2", "spin": "doublet", "⟨S²⟩_in_ωB97M-V": 0.751, "starts_relaxed": {"by the learned potential": 32, "by DFT, until clearly higher": 3}, "in_PBE0-D3(BJ)": {"bonds_to_the_centre": [{"ligand": "OSiMe3", "count": 2, "distances_Å": {"Al–O": 1.682}, "bond_order": 0.82, "relaxed_force_constant_N_per_m": 412, "ligand's_intrinsic_charge_e": -0.5}], "angles_degrees": {"O–Al–O": [122]}, "centre's_charge_e": {"intrinsic": 1.0, "Bader": 1.74}, "centre's_intrinsic_spin_population": 0.89, "dipole_moment_D": 0.53, "highest_filled_level_eV": -5.94, "orbital_gap_eV": 3.59, "zero_point_energy_kJ_per_mol": 606.6, "entropy_at_298_K_J_per_mol_K": 591, "strongest_harmonic_infrared_bands_[cm⁻¹,km/mol]": [[858, 417], [868, 152], [1074, 1204], [1274, 223], [3129, 135]], "atoms_Å": "Al 0.000 0.000 0.000; C 3.580 -1.675 1.247; Si 2.986 -1.190 -0.456; C 3.281 -2.580 -1.664; C 3.872 0.356 -1.026; O 1.373 -0.891 -0.390; H 4.653 -1.884 1.246; H 3.065 -2.573 1.597; H 3.396 -0.878 1.971; H 4.345 -2.819 -1.739; H 2.926 -2.313 -2.662; H 2.754 -3.484 -1.352; H 3.513 0.671 -2.009; H 4.949 0.189 -1.102; H 3.712 1.182 -0.329; C 1.518 3.887 0.158; Si 0.826 2.776 1.491; C -0.447 3.691 2.502; C 2.208 2.171 2.597; O 0.099 1.486 0.782; H 2.012 4.761 0.590; H 0.725 4.243 -0.502; H 2.252 3.357 -0.454; H -0.865 3.047 3.279; H -0.011 4.566 2.989; H -1.271 4.031 1.871; H 2.980 1.656 2.020; H 1.831 1.475 3.350; H 2.685 3.003 3.121"}}, {"species": "OSiMe3", "name": "trimethylsiloxyl radical", "formula": "C3H9OSi", "smiles": "C[Si](C)(C)[O]", "spin": "doublet", "⟨S²⟩_in_ωB97M-V": 0.754}], "run_times": ["search over shapes, conformers and spins, with the learned potential OrbMol-v2, 3 runs (14 to 43 atoms): 21 to 492 s each on 4 vCPUs (AMD EPYC).", "PBE0-D3(BJ) relaxations and vibrations, in the DFT code, 2 runs (29 to 43 atoms): 632 to 772 s each on 16 vCPUs (AMD EPYC).", "single points in four functionals, with PBE0's charges and bond orders, in the DFT code, 2 runs (29 to 43 atoms): 104 to 291 s each on 16 vCPUs (AMD EPYC).", "PBE0-D3(BJ) relaxations and vibrations, in the DFT code (14 atoms): 65 s on 4 vCPUs (AMD EPYC).", "single points in four functionals, with PBE0's charges and bond orders, in the DFT code (14 atoms): 90 s on 4 vCPUs (AMD EPYC).", "CCSD(T) in a triple-zeta basis, and MP2 in a quadruple-zeta one, in the DFT code, 2 runs (29 to 43 atoms): 72 to 114 s each on one H200.", "CCSD(T) in a triple-zeta basis, and MP2 in a quadruple-zeta one, in the DFT code (14 atoms): 172 s on 16 vCPUs (AMD EPYC).", "PBE0-D3(BJ) single points of the two unrelaxed fragments, in the DFT code (29 atoms): 16 s on 16 vCPUs (AMD EPYC)."]}